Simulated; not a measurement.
{"formula": "BaMgNiF7", "space_group": "P2_1/c", "property": "effective masses", "method": {"name": "r²SCAN+U without spin–orbit coupling or phonons, as the bare bands' conductivity masses, averaged over each edge's carriers at 300 K", "program": "The DFT code and BoltzTraP2 26.3.1"}, "notes": ["A carrier's mass is the harmonic mean over directions.", "The distance to the next band is the least at one k-point, among the states within 0.1 eV of the edge.", "A density-of-states mass is that of one band with both spins which would hold as many carriers.", "The moments are held in their order, which a real crystal may have lost at 300 K. Another order, even of nearly the same energy, can halve or double a heavy mass.", "Values are capped at 50 mₑ. A heavier mass is only rough, and the interpolation's noise can make it far too light.", "These masses can depend strongly on the U, and with the same U two codes differed by a quarter in one of our tests. Real carriers in such a crystal may hop as small polarons, which are left out.", "Coordinates of k are in the reciprocal axes of the conventional cell.", "The remaining notes are on the crystal's structure and ground state.", "In our tests on five chlorides and bromides, the gap in r²SCAN with a U was up to 1.5 eV too narrow. We have tested no fluoride, whose gap may be several eV too narrow.", "r²SCAN+U can choose the wrong magnetic order, or give one to a crystal that really has none."], "caution": "Some of these results are doubtful; see the notes after them.", "structure": {"cell": {"a": 5.55, "b": 9.739, "c": 9.33, "beta": 93.25}, "sites": [["Ba", "4e", 0.2339, 0.1854, 0.4964], ["Mg", "4e", 0.1973, 0.6007, 0.3108], ["Ni", "4e", 0.3062, 0.6159, 0.6886], ["F", "4e", 0.0284, 0.7172, 0.7568], ["F", "4e", 0.1277, 0.5423, 0.1203], ["F", "4e", 0.1289, 0.0431, 0.1334], ["F", "4e", 0.2426, 0.6879, 0.5118], ["F", "4e", 0.3759, 0.549, 0.8612], ["F", "4e", 0.3884, 0.0555, 0.8746], ["F", "4e", 0.4752, 0.7193, 0.2516]], "relaxed_in": "r²SCAN+U (U = 2.4 eV on Ni)", "starting_structure": "a calculated one from the Materials Project"}, "values": {"electron_mass_mₑ": 9.9, "electron_masses_by_direction_mₑ": {"at 3° from [101]": 5.7, "along b": 10, "at 26° from a": 34}, "electron_density_of_states_mass_mₑ": 5.2, "effective_density_of_conduction_states_at_300_K_per_cm3": 2.9e+20, "conduction_bottom_at": "zone-boundary point k = (0.5, 0, 0)", "distance_to_the_next_conduction_band_of_its_spin_eV": 0.0, "distance_to_the_conduction_bottom_of_the_other_spin_eV": 1.48, "hole_mass_mₑ": 10, "hole_masses_by_direction_mₑ": {"along b": 4.2, "at 14° from a": 24, "at 14° from the normal to the ab plane": "over 50"}, "hole_density_of_states_mass_mₑ": 9.1, "effective_density_of_valence_states_at_300_K_per_cm3": 6.9e+20, "valence_top_at": "zone-boundary point k = (0.5, 0, 0)", "distance_to_the_next_valence_band_of_its_spin_eV": 0.0, "distance_to_the_valence_top_of_the_other_spin_eV": 0.35}, "ground_state": {"method": "r²SCAN+U", "program": "dft", "energy_above_hull_meV_per_atom": 26, "magnetic_order": "ferromagnetic", "kind_of_order_is_decided_in_this_method": false}, "notes_on_the_results": {"notes": ["Holes, whose edge lies at the zone-boundary point k = (0.5, 0, 0): 4.24 mₑ along b, 24.0 at 14° from a and 120 at 14° from the normal to the ab plane, with a harmonic mean of 10.5. Their density-of-states mass, that of one band with both spins which would hold as many carriers as all their valleys do, is 9.08 mₑ. At the edge's own wavevector, the next band of its spin lies 0.04 eV lower. Among the states within 0.1 eV of the edge, that vertical distance falls to zero. The other spin's edge lies about 0.35 eV lower.", "The gap of these bands, 1.29 eV, is well under HSE06's, 3.11, but HSE06 can overstate the gaps of such compounds, so either may be the nearer.", "The remaining notes are on the crystal's structure and ground state.", "The magnetic order is undecided, since the lowest states are too close to rank with confidence.", "The gap depends on the order: in r²SCAN+U and on the same k-points, another state, with opposed spins and no net moment, has a gap that is 0.09 eV wider."], "on_the_method": {"known_error": "We have no test on magnets or on bands as narrow as its electrons' and holes', whose masses depend strongly on the functional and the U, and whose real carriers often hop as small polarons."}}, "run_times": {"this_property": ["r²SCAN+U single point with band energies, 9 runs (40 atoms, 84 k-points, spin-polarised): from 46 s (bands at 1 k-point) to 3.3 min (bands at 209 k-points) on 16 vCPUs (AMD EPYC), summing to 22 min.", "BoltzTraP2, band interpolation and Boltzmann transport (40 atoms, 16 bands, 461 irreducible k-points): 6 s on 4 vCPUs (AMD EPYC).", "Together these used 5.9 vCPU-hours."]}}